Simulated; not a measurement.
{"material": "amorphous SiO₂/largely crystalline HfO₂ with an oxide layer of 50% Dy and 50% Li", "family": "dipole layers between amorphous silica and largely crystalline hafnia", "design": {"dopant": "Li", "codopant": "Dy", "share": 50}, "added_cations_1e14_per_cm2": {"Dy": 3.63, "Li": 3.63}, "method": "Learned potentials made this structure. NEP89 quenched the two films, and PET-MAD relaxed them, and then, with every mass set to 25 u, melted the middle of the stack at 5000 K, held it at 3200 K for 4.5 ps, cooled it to 1400 K in 9 ps and then to 100 K, and relaxed it. r²SCAN in our DFT code at 500 eV (PAW, Γ point, dipole correction) then relaxed it for up to 12 steps, towards 0.12 eV/Å. Atoms tagged 0 stayed where the potentials put them, and those tagged 2 moved as one body. The undoped stacks' and crystalline oxides' values were calculated beforehand in our DFT code, with the same PAW files. A threshold shift is the vacuum step of a blank, which is the same stack with a layer of HfO₂, less this stack's. The learned potential is poor for open 4f shells, so it melted Y in place of Dy, and only the DFT relaxation tells the two apart. There Dy is trivalent, with its 4f electrons held in the core, so their levels are left out of the gap.", "check_against_measurements": "This method missed its check: for six elements, differences between mean shifts were 0.32 V off, where 0.25 was allowed and predicting no change gives 0.44. That supports a large change's direction, and not its size. The other quantities are unchecked. Measured with Dy alone, in other stacks: about −0.25 V from a 1 nm cap, of which an unknown share reached the interface (Van Elshocht et al., Journal of Vacuum Science and Technology B 27, 209, 2009). No measured shift was compared for Li.", "limits": "There is no silicon channel, gate metal or fixed charge, and the layer was put at the interface by hand. The potentials have no explicit long-range electrostatics. PET-MAD's energies favour large dipoles more than r²SCAN's do, so it probably exaggerates differences between layers. The slab's free faces can set its gap. The melt's height is fixed by an assumed volume for each oxide, which the added thickness mostly repeats.", "note": "This is one small glass. Its step scatters from glass to glass by 0.6 to 1.2 V, depending on the layer, so only the mean of many is a prediction. A state's shares are as our DFT code divides it among the atoms, and another division would give other shares.", "caution": "Some of these results are doubtful; see the notes after them.", "zero_of_the_shifts": "The blank only adds HfO₂ to HfO₂, which should shift nothing, yet its vacuum step lies 0.26 ± 0.05 V from that of the stack with no layer, for an unknown cause. So the zero of these shifts is unsure by about that much, and those from the blank were mostly more negative than the measured ones.", "threshold_shift_of_all_cells_V": {"mean": -0.614, "standard_error": 0.071, "cells": 128, "mean_from_the_stack_with_no_layer": -0.349}, "r2SCAN": {"vacuum_step_hafnia_less_silica_eV": -1.716, "slab_gap_eV": 3.285, "highest_filled_state_shares": {"Si": 0.01, "O": 0.93, "Hf": 0.05, "Dy": 0.01, "Li": 0.0}, "lowest_empty_state_shares": {"Si": 0.0, "O": 0.41, "Hf": 0.59, "Dy": 0.0, "Li": 0.0}, "threshold_shift_V": -0.306, "largest_force_left_eV_per_angstrom": 0.098, "dopants": {"Dy": {"effective_coordination_number": 5.43, "oxygen_bond_angstrom": 2.259, "share_of_its_oxygens_on_Si": 0.65, "share_of_its_oxygens_on_Hf": 0.45}, "Li": {"effective_coordination_number": 2.84, "oxygen_bond_angstrom": 1.925, "share_of_its_oxygens_on_Si": 0.75, "share_of_its_oxygens_on_Hf": 0.42}}, "Si_O_Si_bridges": 40, "oxygens_on_one_Si": 16, "O_O_bonds": 0}, "structure_from_the_learned_potentials": {"cell_angstrom": [10.5, 10.5, 28.0], "elements": "Si O Si O Si O Si Si O O O Si O Si O O O Si O O O O Si O Si O O O O Si O O O O O O Si Si Si Si Si O O O O O Si O O O O O O O O O Si O O O Si Si O O O Si O Si O O Si Si O O Hf Hf O O Hf O Hf O O O O Hf Hf O Hf O Hf O O Hf O O O O O Hf O Hf O O O O Hf O O O O Hf O O Hf O O Hf Hf O O Hf O Hf Hf O Hf O O O Hf O O O Hf O O O O O O Hf Hf O O O Dy O Li Dy O Dy O O Li Dy Li Li O O", "tags": "0101000011111101111111011001100100101110100001111000001000010100110100101212211221211221122211122111212111112212111122111222121212212212221212221111111111111111", "positions_angstrom": [[3.743, 9.258, 7.115], [6.18, 2.157, 10.568], [0.996, 9.025, 6.274], [4.071, 4.587, 13.396], [5.669, 6.847, 7.281], [3.729, 0.395, 7.329], [1.188, 6.043, 5.954], [9.689, 3.949, 5.723], [9.572, 6.984, 14.328], [1.588, 7.771, 13.344], [7.654, 2.166, 12.658], [8.603, 0.366, 8.872], [1.39, 7.312, 9.903], [3.958, 4.926, 11.791], [6.398, 7.084, 8.706], [8.0, 7.557, 10.708], [3.195, 2.671, 14.831], [8.718, 3.167, 13.38], [0.359, 4.856, 9.847], [6.6, 10.37, 11.908], [5.787, 3.506, 15.3], [2.391, 5.402, 11.512], [3.985, 4.706, 6.076], [10.177, 2.664, 12.984], [2.643, 0.2, 11.272], [5.349, 4.508, 5.15], [6.988, 3.467, 6.983], [8.572, 0.76, 10.471], [3.409, 9.566, 12.261], [10.188, 5.199, 8.388], [9.614, 4.097, 7.35], [3.772, 1.029, 10.432], [8.946, 6.193, 8.673], [3.477, 3.138, 6.314], [5.152, 5.934, 11.518], [4.702, 2.614, 8.396], [4.243, 3.877, 14.847], [10.479, 7.562, 13.135], [4.668, 2.34, 10.036], [4.295, 1.884, 7.011], [7.231, 1.232, 11.388], [2.595, 9.152, 5.966], [4.532, 5.652, 7.326], [8.241, 4.316, 5.017], [0.747, 9.041, 7.884], [4.017, 3.586, 10.845], [1.063, 6.013, 10.807], [8.409, 9.177, 8.681], [10.462, 6.451, 11.916], [8.18, 1.117, 5.979], [0.695, 7.567, 5.607], [9.844, 1.242, 7.989], [0.072, 10.287, 5.785], [0.232, 5.026, 5.137], [1.704, 9.88, 10.221], [2.716, 5.594, 5.55], [6.854, 4.629, 5.832], [5.634, 1.477, 6.199], [7.288, 1.22, 8.39], [1.671, 1.086, 12.162], [9.772, 1.103, 6.337], [10.258, 2.955, 15.857], [5.046, 8.304, 6.778], [3.22, 8.6, 8.508], [8.218, 4.675, 13.26], [7.979, 7.53, 9.122], [6.85, 6.189, 6.342], [1.735, 8.688, 9.146], [0.929, 5.877, 7.565], [10.278, 2.436, 5.539], [2.743, 8.842, 13.622], [7.044, 1.832, 6.894], [8.948, 1.333, 19.283], [3.011, 3.12, 20.97], [3.058, 0.936, 15.692], [1.762, 6.612, 22.556], [5.866, 4.866, 22.98], [6.501, 8.76, 15.712], [8.071, 10.0, 18.85], [0.616, 4.862, 22.983], [1.763, 3.114, 22.556], [3.924, 8.443, 19.288], [8.261, 3.113, 20.97], [4.186, 1.414, 19.44], [9.844, 3.204, 17.452], [9.674, 8.362, 21.452], [7.013, 3.114, 22.557], [3.772, 9.848, 17.03], [3.188, 3.126, 18.887], [0.618, 8.362, 22.977], [4.425, 8.366, 21.452], [5.54, 10.116, 21.167], [6.858, 2.934, 17.547], [5.526, 8.804, 17.364], [0.405, 4.452, 15.687], [0.618, 1.364, 22.979], [8.26, 6.617, 20.97], [1.902, 4.663, 18.762], [0.052, 9.117, 15.505], [3.269, 6.533, 18.728], [3.059, 4.868, 22.928], [8.117, 6.628, 18.694], [0.288, 6.61, 21.167], [4.42, 4.723, 19.068], [4.74, 6.841, 17.407], [1.685, 6.975, 17.605], [0.152, 8.577, 17.374], [9.45, 8.355, 19.337], [0.29, 3.114, 21.166], [3.009, 10.113, 20.969], [7.321, 5.986, 16.69], [9.675, 4.862, 21.453], [7.028, 4.955, 19.012], [9.576, 4.955, 19.264], [3.007, 10.31, 18.813], [2.175, 10.139, 14.439], [8.31, 1.368, 22.928], [1.761, 10.112, 22.553], [8.504, 8.738, 15.012], [1.184, 9.91, 18.404], [8.759, 2.876, 15.083], [9.675, 1.365, 21.452], [5.867, 1.364, 22.982], [7.011, 6.615, 22.555], [5.899, 4.79, 17.169], [3.06, 8.364, 22.927], [0.376, 5.18, 17.575], [3.059, 1.366, 22.921], [8.754, 9.354, 17.107], [8.307, 4.865, 22.925], [4.425, 4.866, 21.453], [6.481, 0.124, 17.799], [8.31, 8.365, 22.928], [8.259, 10.116, 20.971], [8.318, 3.248, 18.848], [5.539, 3.115, 21.168], [3.01, 6.615, 20.97], [5.868, 8.367, 22.979], [4.975, 0.657, 15.025], [0.286, 10.113, 21.166], [8.225, 0.132, 14.553], [4.427, 1.364, 21.451], [7.013, 10.115, 22.557], [5.539, 6.616, 21.165], [7.242, 8.022, 13.4], [6.836, 8.21, 18.843], [5.649, 9.479, 13.657], [3.954, 4.87, 16.122], [8.744, 5.519, 15.06], [0.084, 0.479, 13.746], [9.651, 6.72, 17.299], [6.835, 1.475, 15.827], [9.833, 9.035, 12.838], [3.977, 8.147, 14.352], [8.146, 9.089, 11.845], [7.162, 6.264, 12.203], [3.796, 6.711, 15.578], [1.246, 2.879, 12.092], [0.657, 1.67, 15.55], [2.643, 1.75, 17.558]]}, "structure_after_r2SCAN": {"cell_angstrom": [10.5, 10.5, 28.0], "elements": "Si O Si O Si O Si Si O O O Si O Si O O O Si O O O O Si O Si O O O O Si O O O O O O Si Si Si Si Si O O O O O Si O O O O O O O O O Si O O O Si Si O O O Si O Si O O Si Si O O Hf Hf O O Hf O Hf O O O O Hf Hf O Hf O Hf O O Hf O O O O O Hf O Hf O O O O Hf O O O O Hf O O Hf O O Hf Hf O O Hf O Hf Hf O Hf O O O Hf O O O Hf O O O O O O Hf Hf O O O Dy O Li Dy O Dy O O Li Dy Li Li O O", "tags": "0101000011111101111111011001100100101110100001111000001000010100110100101212211221211221122211122111212111112212111122111222121212212212221212221111111111111111", "positions_angstrom": [[3.743, 9.258, 7.115], [6.185, 2.185, 10.532], [0.996, 9.025, 6.274], [4.11, 4.764, 13.365], [5.669, 6.847, 7.281], [3.729, 0.395, 7.329], [1.188, 6.043, 5.954], [9.689, 3.949, 5.723], [9.519, 6.977, 14.201], [1.552, 7.72, 13.218], [7.585, 2.127, 12.64], [8.605, 0.365, 8.859], [1.383, 7.294, 9.872], [3.952, 4.95, 11.729], [6.398, 7.084, 8.706], [8.015, 7.57, 10.668], [3.218, 2.648, 14.512], [8.705, 3.153, 13.235], [0.378, 4.807, 9.816], [6.55, 10.346, 11.781], [5.787, 3.518, 15.126], [2.383, 5.39, 11.466], [3.985, 4.706, 6.076], [10.128, 2.63, 12.757], [2.654, 0.185, 11.202], [5.349, 4.508, 5.15], [6.988, 3.467, 6.983], [8.574, 0.763, 10.457], [3.4, 9.511, 12.154], [10.188, 5.199, 8.388], [9.614, 4.097, 7.35], [3.796, 0.997, 10.374], [8.946, 6.193, 8.673], [3.477, 3.138, 6.314], [5.123, 5.947, 11.348], [4.702, 2.614, 8.396], [4.233, 3.858, 14.712], [10.439, 7.531, 13.008], [4.665, 2.334, 10.027], [4.295, 1.884, 7.011], [7.203, 1.216, 11.336], [2.595, 9.152, 5.966], [4.532, 5.652, 7.326], [8.241, 4.316, 5.017], [0.747, 9.041, 7.884], [3.993, 3.545, 10.877], [1.061, 5.987, 10.758], [8.408, 9.183, 8.642], [10.423, 6.391, 11.829], [8.18, 1.117, 5.979], [0.695, 7.567, 5.607], [9.844, 1.242, 7.989], [0.072, 10.287, 5.785], [0.232, 5.026, 5.137], [1.678, 9.88, 10.182], [2.716, 5.594, 5.55], [6.854, 4.629, 5.832], [5.634, 1.477, 6.199], [7.288, 1.22, 8.39], [1.7, 1.093, 12.084], [9.772, 1.103, 6.337], [10.316, 2.972, 15.666], [5.046, 8.304, 6.778], [3.22, 8.6, 8.508], [8.197, 4.657, 13.105], [7.984, 7.542, 9.089], [6.85, 6.189, 6.342], [1.732, 8.673, 9.132], [0.929, 5.877, 7.565], [10.278, 2.436, 5.539], [2.708, 8.784, 13.505], [7.044, 1.832, 6.894], [8.95, 1.347, 19.042], [2.987, 3.15, 20.721], [3.038, 0.95, 15.454], [1.739, 6.642, 22.308], [5.842, 4.897, 22.731], [6.487, 8.817, 15.524], [8.025, 10.024, 18.612], [0.592, 4.893, 22.734], [1.739, 3.145, 22.307], [3.912, 8.477, 19.034], [8.237, 3.144, 20.722], [4.15, 1.461, 19.198], [9.908, 3.221, 17.256], [9.65, 8.392, 21.203], [6.989, 3.145, 22.308], [3.747, 9.879, 16.801], [3.176, 3.184, 18.615], [0.594, 8.393, 22.728], [4.401, 8.397, 21.203], [5.516, 10.146, 20.918], [6.905, 2.924, 17.326], [5.475, 8.811, 17.149], [0.476, 4.459, 15.488], [0.594, 1.395, 22.73], [8.236, 6.648, 20.721], [1.901, 4.727, 18.564], [0.039, 9.135, 15.312], [3.256, 6.558, 18.491], [3.035, 4.898, 22.68], [8.103, 6.647, 18.463], [0.265, 6.641, 20.918], [4.423, 4.763, 18.876], [4.703, 6.842, 17.147], [1.67, 7.014, 17.373], [0.149, 8.602, 17.169], [9.437, 8.377, 19.099], [0.267, 3.145, 20.917], [2.985, 10.144, 20.72], [7.284, 6.001, 16.479], [9.652, 4.893, 21.204], [7.027, 4.964, 18.798], [9.572, 4.992, 19.026], [2.984, 10.357, 18.569], [2.146, 10.096, 14.288], [8.286, 1.398, 22.679], [1.738, 10.143, 22.305], [8.474, 8.746, 14.837], [1.159, 9.976, 18.169], [8.806, 2.894, 14.926], [9.652, 1.395, 21.204], [5.843, 1.395, 22.733], [6.987, 6.646, 22.306], [5.911, 4.771, 17.009], [3.036, 8.395, 22.678], [0.383, 5.229, 17.354], [3.035, 1.397, 22.673], [8.741, 9.387, 16.895], [8.283, 4.896, 22.676], [4.401, 4.896, 21.204], [6.438, 0.142, 17.585], [8.286, 8.396, 22.68], [8.235, 10.146, 20.722], [8.35, 3.253, 18.61], [5.515, 3.145, 20.919], [2.986, 6.645, 20.721], [5.844, 8.398, 22.73], [4.969, 0.659, 14.815], [0.263, 10.144, 20.918], [8.272, 0.142, 14.363], [4.403, 1.395, 21.202], [6.989, 10.145, 22.309], [5.515, 6.647, 20.916], [7.199, 8.009, 13.26], [6.815, 8.224, 18.602], [5.575, 9.434, 13.502], [3.876, 4.706, 16.087], [8.673, 5.493, 14.885], [0.059, 0.459, 13.57], [9.632, 6.739, 17.066], [6.836, 1.455, 15.594], [9.815, 9.0, 12.676], [3.935, 8.081, 14.238], [8.099, 9.083, 11.751], [7.118, 6.249, 12.084], [3.761, 6.574, 15.367], [1.197, 2.85, 11.877], [0.697, 1.681, 15.335], [2.638, 1.8, 17.298]]}, "notes_on_the_results": {"known_limit": "Where our DFT code holds a lanthanide's 4f shell in the core, it uses pslibrary's PAW files with an added f projector. That projector was set by agreement with VASP, so a repeat in VASP isn't wholly independent. "}, "run_times": ["melt and quench of 2 cells with the learned potential PET-MAD, 64 runs (160 atoms): 2,082 to 7,195 s each on 4 vCPUs (AMD EPYC, Intel Xeon).", "r²SCAN relaxation in our DFT code, 128 runs (160 atoms): 103 to 866 s each on 16 vCPUs (AMD EPYC, Intel Xeon).", "HSE06 single point in our DFT code, 4 runs (160 atoms): 633 to 886 s each on 16 vCPUs (AMD EPYC, Intel Xeon)."]}